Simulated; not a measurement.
{"series": "Sharp joins with Pt2Al3(11-20)", "what_changes": "the other conductor, and with it the match of the lattices", "about": "These values are gathered from the members' own records, and the series may have further members that aren't given here. A pair of members is compared in the methods that have both. The methods disagree on it if two put it in opposite orders, each by more than any stated margin, and it's otherwise too close to tell if one is within that margin. Signs are counted likewise. A percentage is null where the mean size is within the margin. Agreement between methods doesn't show that they're right.", "quantities": [{"quantity": "the specific resistance at 300 K, in fΩ m²", "methods_and_checks": ["Landauer transmission at zero bias between perfect leads, by plane-wave DFT, with every method on one structure. The value is 1/G − (1/G₁ + 1/G₂)/2, where G₁ and G₂ are the ballistic conductances of the two leads alone. This method missed its lab check. On sharp joins of 27 pairs of elemental metals, the main method differed from the resistances measured in cold, mostly sputtered multilayers by a factor of 1.8 on average, with 16 too high, and several off by over threefold. A magnet counted by a quarter of the sum of its two spins' resistances. Without the 4 pairs that mix most in those samples the mean factor was 1.6. Where two pairs' measurements differ by over 75%, it ordered them rightly 83% of the time. Through a layer of h-BN it was many orders of magnitude under the one measurement, whose transferred sheet may not have been in clean contact. We found no usable measurement for a conducting liner, a residue or a compound's join."], "members": [{"member": "Cu(111)", "note": "20:3 cells of Cu:Pt2Al3, with their closest rows 14° apart and strains of up to 1.1%.", "r²SCAN": 0.767, "PBEsol": 0.761, "LAK": 0.769, "PBEsol+SOC": 0.785}, {"member": "Mo(110)", "note": "11:2 cells of Mo:Pt2Al3, with their closest rows 9° apart and strains of up to 0.6%. Other forms, in r²SCAN: 2.41 (0.01 J/m² higher).", "r²SCAN": 2.35, "PBEsol": 2.3, "LAK": 2.41, "PBEsol+SOC": 2.31}, {"member": "Ru(0001)", "note": "12:2 cells of Ru:Pt2Al3, with their closest rows 0° apart and strains of up to 2.1%.", "r²SCAN": 2.44, "PBEsol": 2.46, "LAK": 2.38, "PBEsol+SOC": 2.43}], "agreement": {"margin": 0.02, "all methods": {"on_each_member's_sign": {"agree": 3, "disagree": 0}, "on_each_pair's_order": {"agree": 2, "disagree": 1}}, "PBEsol against r²SCAN": {"on_each_member's_sign": {"agree": 3, "disagree": 0}, "on_each_pair's_order": {"agree": 3, "disagree": 0}, "mean_difference": -0.012, "mean_absolute_difference_as_percent_of_the_mean_size": 1.4, "mean_absolute_difference_in_changes_between_members_as_percent_of_their_mean_size": 4.2}, "LAK against r²SCAN": {"on_each_member's_sign": {"agree": 3, "disagree": 0}, "on_each_pair's_order": {"agree": 2, "disagree": 1}, "mean_difference": 0.000667, "mean_absolute_difference_as_percent_of_the_mean_size": 2.2, "mean_absolute_difference_in_changes_between_members_as_percent_of_their_mean_size": 7.2}, "PBEsol+SOC against r²SCAN": {"on_each_member's_sign": {"agree": 3, "disagree": 0}, "on_each_pair's_order": {"agree": 3, "disagree": 0}, "mean_difference": -0.0107, "mean_absolute_difference_as_percent_of_the_mean_size": 1.2, "mean_absolute_difference_in_changes_between_members_as_percent_of_their_mean_size": 3.5}}}, {"quantity": "the work of adhesion (the least, where several interfaces were parted), in J/m²", "methods_and_checks": ["Plane-wave DFT, at 0 K, with the other methods as single points. Works of adhesion missed our lab check, on 12 similar pairs, nearly all with Cu. Clean cells at 0 K differed from the measurements, most of which were made hot, by 99% of their size on average (10 too high)."], "members": [{"member": "Cu(111)", "note": "20:3 cells of Cu:Pt2Al3, with their closest rows 14° apart and strains of up to 1.1%.", "r²SCAN": 2.4, "PBEsol": 2.56, "RPBE": 1.78}, {"member": "Mo(110)", "note": "11:2 cells of Mo:Pt2Al3, with their closest rows 9° apart and strains of up to 0.6%.", "r²SCAN": 3.19, "PBEsol": 3.39, "RPBE": 2.67}, {"member": "Ru(0001)", "note": "12:2 cells of Ru:Pt2Al3, with their closest rows 0° apart and strains of up to 2.1%.", "r²SCAN": 3.51, "PBEsol": 3.73, "RPBE": 2.89}], "agreement": {"margin": 0.05, "all methods": {"on_each_member's_sign": {"agree": 3, "disagree": 0}, "on_each_pair's_order": {"agree": 3, "disagree": 0}}, "PBEsol against r²SCAN": {"on_each_member's_sign": {"agree": 3, "disagree": 0}, "on_each_pair's_order": {"agree": 3, "disagree": 0}, "mean_difference": 0.193, "mean_absolute_difference_as_percent_of_the_mean_size": 6.4, "mean_absolute_difference_in_changes_between_members_as_percent_of_their_mean_size": 5.4}, "RPBE against r²SCAN": {"on_each_member's_sign": {"agree": 3, "disagree": 0}, "on_each_pair's_order": {"agree": 3, "disagree": 0}, "mean_difference": -0.587, "mean_absolute_difference_as_percent_of_the_mean_size": 19.3, "mean_absolute_difference_in_changes_between_members_as_percent_of_their_mean_size": 9.0}}}]}